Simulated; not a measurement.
{"formula": "SrMn6As4", "space_group": "P-6m2", "property": "magnetic ground state among collinear orders", "method": {"name": "r²SCAN", "program": "dft", "known_error": "On metals of V to Ni other than oxides and halides in our tests, it told rightly whether a magnet has a net moment or is an antiferromagnet in 82 of 96, made strong magnets' net moments 14% too large on average, and gave moments to 13 of 22 that have no magnetic order. Its competing phases and elements may have used any of our builds. Put on one zero, their energies agreed within 0.13 meV per atom in nine of ten, but about one magnetic run in fifty ended in another state."}, "notes": ["The moments are spins alone, and a site's is that within a sphere whose radius is about 0.4 of its atom's shortest bond.", "A label such as Mn1 counts that element's sites, in the structure's order.", "The polarisation is averaged over about 0.1 eV.", "r²SCAN can give a metal moments that are too large, or that the real one lacks, and can choose the wrong order.", "r²SCAN's large moments on Mn made several metals' volumes over 5% too large in our tests."], "caution": "Some of these results are doubtful; see the notes after them.", "structure": {"cell": {"a": 7.546, "c": 3.987}, "sites": [["Sr", "1a", 0, 0, 0], ["Mn", "3j", 0.5418, 0.4582, 0], ["Mn", "3k", 0.2051, 0.7949, 0.5], ["As", "1c", "1/3", "2/3", 0], ["As", "3k", 0.819, 0.181, 0.5]], "relaxed_in": "r²SCAN", "starting_structure": "a calculated one from the Alexandria database"}, "values": {"magnetic_order": "ferrimagnetic", "kind_of_order_is_decided_in_this_method": true, "net_moment_μB_per_formula_unit": 0.0, "site_moments_μB": {"Mn1": 3.93, "Mn2": -3.78}, "spin_polarisation_at_fermi_level_percent": 98, "whole_band_gap_of_the_insulating_spin_eV": 0.48, "list_of_orders": [{"order": "the ground state's order (spins opposed in none of the Mn1–Mn1 pairs at 2.85 Å, all of the Mn1–Mn2 pairs at 3.08 Å and none of the Mn2–Mn2 pairs at 4.69 Å)", "energy_meV_per_magnetic_atom": -174}, {"order": "spins opposed in 2/3 of the Mn1–Mn1 pairs at 2.85 Å, 1/3 of the Mn1–Mn2 pairs at 3.08 Å and 2/3 of the Mn2–Mn2 pairs at 4.69 Å", "energy_meV_per_magnetic_atom": -166}, {"order": "spins opposed in 2/3 of the Mn1–Mn1 pairs at 2.85 Å, 2/3 of the Mn1–Mn2 pairs at 3.08 Å and 2/3 of the Mn2–Mn2 pairs at 4.69 Å", "energy_meV_per_magnetic_atom": -165}, {"order": "parallel spins", "energy_meV_per_magnetic_atom": 0}]}, "ground_state": {"method": "r²SCAN", "program": "dft", "energy_above_hull_meV_per_atom": 120}, "notes_on_the_results": {"notes": ["By their coarse meshes of k-points, the list's energies can be several meV off.", "Spins are parallel out to 2.90 Å, and opposed in all of the Mn1–Mn2 pairs at 3.10 Å and in none of the Mn1–Mn1 pairs at 3.99 Å.", "This is the lowest state found from 17 collinear starts. The list's distances and energies, per Mn, are from rougher runs with fewer k-points, on the structure relaxed from parallel spins. With the two compared states relaxed and with the full k-points, this state lies 185 meV per Mn below parallel spins. The list leaves out further states, from −160 up.", "By our own fit to the orders' energies, the couplings compete. So a non-collinear order, which this search leaves out, may be lower.", "It is a half-metal, with its gap in the spin of the negative moments."]}}